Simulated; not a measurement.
{"material": "P4/mmm CoPt(001) on Cmcm ZrGe₂(010)", "family": "joints between two conductors", "design": {"substrate": "ZrGe2", "film": "CoPt", "fit": 1}, "method": "One abrupt interface between two stoichiometric slabs in vacuum, at 0 K, with the film strained to the substrate. Indices are on the axes of each space group's standard setting. Each crystal was relaxed beforehand in r²SCAN+rVV10 in VASP. The learned potential PET-MAD ranked its faces and endings, and with D3 chose the arrangement, and but for magnetic metals and some other magnets set the film's thinning and inner displacements and each slab's far face, which DFT holds as they are. r²SCAN+rVV10 in our DFT code (PAW, 480 eV, dipole correction) relaxed up to 6 Å on each side of the interface, and the same atoms of each slab alone, for up to three pairs of endings. The values are those of the pair with the highest work of separation less the cost of its two cuts, which is the potential's less what the bare slabs gain in DFT.", "check_against_measurements": {"summary": "The works were compared with published values for 30 pairs. The 6 pairs of solid elements, whose values rest on estimated surface energies, were 0.27 J/m² off (root mean square), but the 24 of a metal on a carbide, nitride or boride, mostly measured as liquid drops and then raised by 28% (the median by which the solid metals' calculated surface energies exceed their liquids' measured surface tensions), were 1.3 J/m² too high on average, and their differences hardly beat predicting none (1.15 against 1.26 J/m²). The work functions of 41 faces, nearly all of elements, were 0.31 eV off, and 0.11 eV too low on average. Works between other compounds, and the distance, are unchecked. About a fifth of the library was added after this comparison: most of its magnets, ordered alloys and semimetals, every crystal of over 24 atoms, and those with Pr, Nd or a noble gas.", "properties": {"work of separation": {"bar": "missed, with an error in a change of 1.18 J/m², against a bar of 0.45 and 1.44 for predicting no change", "least_change_taken_as_resolved": "1.45 J/m²"}, "contact potential": {"bar": "missed, with an error in a change of 0.41 eV, against a bar of 0.30 and 0.82 for predicting no change", "least_change_taken_as_resolved": "0.45 eV"}}}, "warnings": ["Nothing tests how far the two crystals would react in time, or whether this interface could be grown. Other faces, endings or oxygen contents can give very different values."], "substrate": {"formula": "ZrGe2", "space_group": "Cmcm", "lattice_lengths_A": [3.81, 15.131, 3.762], "face": "(010)", "cells_in_the_ending": 1, "outer_planes_before_relaxing": "Ge, Zr at 0.7 Å, Ge₂ at 2.9 Å", "on_the_relaxed_bare_face": "each element's outermost atom lies at a depth of 0.0 Å for Ge and 0.6 Å for Zr", "bare_work_function_eV": 4.33}, "film": {"formula": "CoPt", "space_group": "P4/mmm", "lattice_lengths_A": [2.672, 2.672, 3.711], "face": "(001)", "cells_in_the_ending": 1, "outer_planes_before_relaxing": "Co, Pt at 1.9 Å", "on_the_relaxed_bare_face": "each element's outermost atom lies at a depth of 0.0 Å for Co and 1.8 Å for Pt", "note": "The lattice lengths are the unstrained crystal's, and the bare levels the strained film's.", "bare_work_function_eV": 4.48}, "fit": "2 cells of CoPt(001) on 1 of ZrGe₂(010), with [1-10] along [001], in 14.3 Å² and 28 atoms; the film is strained by +0.8% and −0.4% in the plane and −0.2% along its normal", "values": {"work_of_separation_J_per_m2": 4.41, "shortest_distance_across_A": 2.42, "contact_potential_eV": 0.15}, "standard_errors": {}, "definitions": {"work_of_separation_J_per_m2": "The energy to part the interface into two relaxed slabs, with the film still strained.", "shortest_distance_across_A": "The shortest distance between an atom of the substrate and one of the film.", "contact_potential_eV": "The film's work function less the substrate's, on the bare faces that join."}, "search": ["the learned potential PET-MAD, with D3's dispersion, relaxed 48 placings of 6 pairs of endings, and has a work of separation of 5.79 J/m² for this one", "ZrGe₂ ends, before relaxing and in one cell of its face, in Ge, Zr at 0.7 Å, Ge₂ at 2.9 Å", "CoPt ends, before relaxing and in one cell of its face, in Co, Pt at 1.9 Å", "the potential has no spin, and was given Ni in place of Co", "in the search, ferromagnetic CoPt kept its bulk's structure throughout"], "other_endings": ["in the same DFT with ZrGe₂ ending in Ge₂, Zr at 2.2 Å, Ge at 2.9 Å, which ranks 0.42 J/m² behind: contact potential −0.80 eV and work of separation 3.97 J/m², with a bare work function of 5.27 eV for ZrGe₂ and Co–Ge nearest across (its joined cell's furthest atom, of Co, moved 0.09 Å)", "in the same DFT with ZrGe₂ ending in Zr, Ge at 0.7 Å, Ge at 2.5 Å, which ranks 0.48 J/m² behind: contact potential +0.81 eV and work of separation 3.96 J/m², with a bare work function of 3.67 eV for ZrGe₂ and Co–Ge nearest across (its joined cell's furthest atom, of Ge, moved 0.84 Å)"], "bonding": "shortest distance across 2.42 Å (Co–Ge, the film's atom first); contacts within 1.17 times their covalent radii and 0.7 Å of both atoms' shortest: Co–Ge 27.9 per nm² at 2.42–2.44 Å, Co–Zr 27.9 per nm² at 3.01–3.02 Å", "structure": {"cell_A": [[3.762, 0.0, 0.0], [0.0, 3.81, 0.0], [0.0, 0.0, 40.96]], "symbols": "Ge Zr Ge Ge Zr Ge Ge Zr Ge Ge Zr Ge Pt Co Pt Co Pt Co Pt Co Pt Co Pt Co Pt Co Pt Co", "substrate_atoms": 12, "positions_from_the_learned_potential_A": [[2.82, 1.9, 6.6], [0.94, 3.81, 7.28], [0.94, 1.9, 9.42], [2.82, 0.0, 9.44], [2.82, 1.9, 11.63], [0.94, 0.0, 12.36], [2.82, 0.0, 14.1], [0.94, 1.9, 14.83], [0.94, 0.0, 17.02], [2.82, 1.91, 17.02], [2.82, 0.0, 19.18], [0.94, 1.91, 20.03], [2.82, 0.0, 34.36], [2.82, 1.91, 32.51], [2.82, 0.0, 30.66], [2.82, 1.91, 28.81], [2.82, 0.0, 26.96], [2.82, 1.91, 25.1], [2.82, 0.0, 23.25], [2.82, 1.91, 21.4], [0.94, 1.91, 34.36], [0.94, 0.0, 32.51], [0.94, 1.91, 30.66], [0.94, 0.0, 28.81], [0.94, 1.91, 26.96], [0.94, 0.0, 25.1], [0.94, 1.91, 23.25], [0.94, 0.0, 21.4]], "relaxed_positions_A": [[2.82, 1.9, 6.6], [0.94, 3.81, 7.28], [0.94, 1.9, 9.42], [2.82, 0.0, 9.44], [2.82, 1.9, 11.63], [0.94, 0.0, 12.36], [2.82, 0.0, 14.1], [0.94, 1.9, 14.83], [0.94, 0.0, 17.0], [2.82, 1.91, 17.01], [2.82, 0.0, 19.16], [0.94, 1.91, 19.98], [2.82, 0.0, 34.38], [2.82, 1.91, 32.53], [2.82, 0.0, 30.68], [2.82, 1.91, 28.82], [2.82, 0.0, 26.97], [2.82, 1.91, 25.14], [2.82, 0.0, 23.28], [2.82, 1.91, 21.5], [0.94, 1.91, 34.38], [0.94, 0.0, 32.53], [0.94, 1.91, 30.68], [0.94, 0.0, 28.82], [0.94, 1.91, 26.97], [0.94, 0.0, 25.14], [0.94, 1.91, 23.29], [0.94, 0.0, 21.5]], "largest_force_eV_per_A": 0.037}, "run_times": ["structure search with the learned potential PET-MAD and D3 (28 atoms): 92 s on 16 vCPUs (AMD EPYC).", "r²SCAN+rVV10 relaxation of a slab in our DFT code, 7 runs (12 to 28 atoms): 16 to 656 s each on 16 vCPUs (AMD EPYC, Intel Xeon).", "r²SCAN+rVV10 single point of a slab in our DFT code, 7 runs (12 to 28 atoms): 12 to 483 s each on 16 vCPUs (Intel Xeon)."]}